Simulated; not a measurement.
{"material": "Sb(0001) on HfN(110) (rock salt structure)", "family": "metal films on conducting carbides and nitrides", "design": {"metal": "Sb(0001)", "substrate": "HfN(110)"}, "interface": "Sb(0001) on HfN(110) (rock salt structure)", "metal_structure": "α-arsenic", "model": "A clean film on a clean face, at 0 K. It is strained to a common cell with at least six of its atoms to a layer, and never to a smaller one or a multiple of that, even where the two lattices match, so it usually meets the face at many different sites. The work of adhesion is the work to part them, or twice the metal's surface energy if that is less. The contact angle follows from it by the Young–Dupré equation.", "method": "r²SCAN+rVV10 with PAW at 450 eV, in the DFT code. The learned potential PET-MAD searched for the face's reconstruction and the film's placing, and DFT relaxed the lowest that it found, with the ceramic's lower half held and the film's outer layers rigid. There is no dipole correction. Each material's crystal and surface energy, and an insulator's band edges, were calculated once beforehand, and aren't among this design's timed runs.", "check_against_measurements": {"summary": "The work of adhesion was compared with published wetting, mostly read at second hand (Samsonov 1980, Xiao 1996, Nicholas 1998, Frage 2002, and others). Nearly all is of liquid drops, whose works were divided by 0.78, the median ratio of the liquids' measured tensions to the calculated surface energies. Only six pairs on these crystals were scored, too few for a verdict. Changes between Ag, Cu, Co and Ni on TiN were 0.89 J/m² off, against 1.68 for predicting none. The one change of substrate was 2.7 J/m² off, against a single doubtful angle for Co on ZrN, so the least change is supported only for a change of metal. On TiN and TiC, Ag, Cu, Co and Sn came out 0.5 to 1.2 J/m² too high. Pairs that reacted in the laboratory or were disputed were left out, though some are allowed here, such as Co on TiC. The angle was not scored, and the height is unchecked. Those six are all on the rock salt structure. Two that were found later, Cu on Mo₂C and Ag on Ti₂SnC, were missed by 0.1 and 0.2 J/m². The second was calculated to wet fully, so its value is just twice silver's surface energy. The other structures are unchecked, as are films of Sb, Bi and compounds.", "properties": {"work of adhesion": {"bar": "missed, with an error in a change of 1.30 J/m² where at most 0.45 was allowed, on 4 independent changes where 8 were needed", "least_change_taken_as_resolved": "1.5 J/m²"}}}, "work_of_adhesion_J_per_m2": 0.6, "work_to_part_J_per_m2": 1.58, "work_to_part_before_sides_relax_J_per_m2": 1.73, "work_to_part_by_PET_MAD_J_per_m2": 1.31, "given_back_as_sides_relax_J_per_m2": {"film": 0.12, "ceramic": 0.03}, "contact_angle_degrees": 0, "metal_surface_energy_J_per_m2": 0.3, "ceramic_surface_energy_mean_of_both_faces_J_per_m2": 3.13, "first_layer_above_highest_ceramic_atom_angstrom": 2.53, "first_layer_to_nearest_ceramic_atom": {"Sb–N": {"least_angstrom": 3.18, "mean_angstrom": 3.25, "film_atoms": 6, "film_atoms_near_the_least": 6, "near_means_within_angstrom": 0.35}, "Sb–Hf": {"least_angstrom": 2.88, "mean_angstrom": 2.92, "film_atoms": 6, "film_atoms_near_the_least": 6, "near_means_within_angstrom": 0.35}}, "in_the_top_angstrom_of_a_cell_of_the_bare_face": "1 Hf and 1 N", "area_angstrom2": 100.9, "film_principal_strains": [0.0433, -0.0062], "angle_as_laid_between_film_shortest_in_plane_bond_and_face_shortest_repeat_degrees": 31.2, "k_mesh": [6, 1, 1], "crystals": ["Sb is indexed in R-3m, with a = 4.328 Å, c = 11.344 Å, as DFT relaxed it. It started from the Crystallography Open Database's entry 9009655, which PET-MAD relaxed first."], "structure_relaxed_by_PET_MAD": {"cell_angstrom": [[0.0, 4.515, 0.0], [-22.348, 0.0, 0.0], [0.0, 0.0, 30.547]], "elements": ["N", "N", "N", "N", "N", "N", "N", "Hf", "Hf", "Hf", "Hf", "Hf", "Hf", "Hf", "N", "N", "N", "N", "N", "N", "N", "Hf", "Hf", "Hf", "Hf", "Hf", "Hf", "Hf", "N", "N", "N", "N", "N", "N", "N", "Hf", "Hf", "Hf", "Hf", "Hf", "Hf", "Hf", "N", "N", "N", "N", "N", "N", "N", "Hf", "Hf", "Hf", "Hf", "Hf", "Hf", "Hf", "N", "N", "N", "N", "N", "N", "N", "Hf", "Hf", "Hf", "Hf", "Hf", "Hf", "Hf", "N", "N", "N", "N", "N", "N", "N", "Hf", "Hf", "Hf", "Hf", "Hf", "Hf", "Hf", "Sb", "Sb", "Sb", "Sb", "Sb", "Sb", "Sb", "Sb", "Sb", "Sb", "Sb", "Sb", "Sb", "Sb", "Sb", "Sb", "Sb", "Sb", "Sb", "Sb", "Sb", "Sb", "Sb", "Sb", "Sb", "Sb", "Sb", "Sb", "Sb", "Sb", "Sb", "Sb", "Sb", "Sb", "Sb", "Sb"], "positions_angstrom": [[-19.157, 2.262, 5.567], [-15.965, 2.262, 5.567], [-12.772, 2.262, 5.567], [-9.58, 2.262, 5.567], [-6.387, 2.262, 5.567], [-3.194, 2.262, 5.567], [-0.002, 2.262, 5.567], [-19.157, 0.004, 5.5], [-15.965, 0.004, 5.5], [-12.772, 0.004, 5.5], [-9.579, 0.004, 5.5], [-6.387, 0.004, 5.5], [-3.194, 0.004, 5.5], [-0.002, 0.004, 5.5], [-17.561, 0.005, 7.036], [-14.368, 0.005, 7.036], [-11.175, 0.005, 7.036], [-7.983, 0.005, 7.036], [-4.79, 0.005, 7.036], [-1.598, 0.005, 7.036], [-20.753, 0.005, 7.036], [-17.561, 2.262, 6.962], [-14.369, 2.262, 6.962], [-11.176, 2.262, 6.962], [-7.983, 2.262, 6.962], [-4.791, 2.262, 6.962], [-1.598, 2.262, 6.962], [-20.754, 2.262, 6.962], [-19.156, 2.258, 8.647], [-15.963, 2.258, 8.647], [-12.77, 2.258, 8.647], [-9.578, 2.258, 8.647], [-6.385, 2.258, 8.647], [-3.193, 2.258, 8.647], [0.0, 2.258, 8.647], [-19.156, 0.0, 8.647], [-15.963, 0.0, 8.647], [-12.77, 0.0, 8.647], [-9.578, 0.0, 8.647], [-6.385, 0.0, 8.647], [-3.193, 0.0, 8.647], [0.0, 0.0, 8.647], [-17.558, 0.008, 10.238], [-14.365, 0.001, 10.252], [-11.172, 0.002, 10.259], [-7.982, 0.005, 10.257], [-4.791, -0.002, 10.245], [-1.598, 0.01, 10.231], [-20.751, -0.006, 10.228], [-17.562, 2.264, 10.258], [-14.371, 2.26, 10.278], [-11.178, 2.259, 10.287], [-7.984, 2.262, 10.285], [-4.792, 2.258, 10.266], [-1.599, 2.265, 10.248], [-20.755, 2.254, 10.247], [-19.169, 2.255, 11.873], [-15.978, 2.263, 11.914], [-12.782, 2.256, 11.949], [-9.572, 2.256, 11.959], [-6.376, 2.257, 11.938], [-3.183, 2.26, 11.889], [0.006, 2.254, 11.863], [-19.163, -0.003, 11.916], [-15.972, 0.005, 11.937], [-12.775, 0.001, 11.955], [-9.574, -0.003, 11.961], [-6.381, 0.001, 11.946], [-3.19, 0.002, 11.924], [-0.002, -0.002, 11.91], [-17.577, 0.076, 13.298], [-14.381, -0.039, 13.318], [-11.174, 0.001, 13.327], [-7.969, 0.043, 13.327], [-4.772, -0.064, 13.302], [-1.588, 0.086, 13.28], [-20.758, -0.087, 13.28], [-17.579, 2.226, 13.432], [-14.388, 2.296, 13.489], [-11.178, 2.246, 13.513], [-7.964, 2.228, 13.524], [-4.778, 2.294, 13.462], [-1.591, 2.232, 13.41], [-20.756, 2.278, 13.416], [-16.695, 3.146, 16.054], [-35.369, 5.957, 15.994], [-24.449, 3.171, 16.12], [-20.53, 5.868, 16.17], [-31.858, 3.069, 15.978], [-28.214, 5.944, 16.034], [-15.6, 5.545, 17.561], [-34.311, 3.515, 17.57], [-23.137, 5.569, 17.569], [-19.319, 3.506, 17.591], [-30.664, 5.544, 17.522], [-26.943, 3.485, 17.55], [-18.178, 5.665, 19.756], [-14.454, 3.407, 19.756], [-25.628, 5.665, 19.756], [-21.903, 3.407, 19.756], [-33.077, 5.665, 19.756], [-29.353, 3.407, 19.756], [-16.937, 3.407, 21.266], [-35.561, 5.664, 21.266], [-24.386, 3.407, 21.266], [-20.662, 5.664, 21.266], [-31.836, 3.407, 21.266], [-28.111, 5.664, 21.266], [-15.695, 5.664, 23.537], [-34.319, 3.407, 23.537], [-23.145, 5.664, 23.537], [-19.42, 3.407, 23.537], [-30.594, 5.664, 23.537], [-26.87, 3.407, 23.537], [-18.178, 5.665, 25.047], [-14.454, 3.407, 25.047], [-25.628, 5.665, 25.047], [-21.903, 3.407, 25.047], [-33.077, 5.665, 25.047], [-29.353, 3.407, 25.047]]}, "structure_relaxed_by_DFT": {"cell_angstrom": [[0.0, 4.515, 0.0], [-22.348, 0.0, 0.0], [0.0, 0.0, 30.547]], "elements": ["N", "N", "N", "N", "N", "N", "N", "Hf", "Hf", "Hf", "Hf", "Hf", "Hf", "Hf", "N", "N", "N", "N", "N", "N", "N", "Hf", "Hf", "Hf", "Hf", "Hf", "Hf", "Hf", "N", "N", "N", "N", "N", "N", "N", "Hf", "Hf", "Hf", "Hf", "Hf", "Hf", "Hf", "N", "N", "N", "N", "N", "N", "N", "Hf", "Hf", "Hf", "Hf", "Hf", "Hf", "Hf", "N", "N", "N", "N", "N", "N", "N", "Hf", "Hf", "Hf", "Hf", "Hf", "Hf", "Hf", "N", "N", "N", "N", "N", "N", "N", "Hf", "Hf", "Hf", "Hf", "Hf", "Hf", "Hf", "Sb", "Sb", "Sb", "Sb", "Sb", "Sb", "Sb", "Sb", "Sb", "Sb", "Sb", "Sb", "Sb", "Sb", "Sb", "Sb", "Sb", "Sb", "Sb", "Sb", "Sb", "Sb", "Sb", "Sb", "Sb", "Sb", "Sb", "Sb", "Sb", "Sb", "Sb", "Sb", "Sb", "Sb", "Sb", "Sb"], "positions_angstrom": [[-19.157, 2.262, 5.567], [-15.965, 2.262, 5.567], [-12.772, 2.262, 5.567], [-9.58, 2.262, 5.567], [-6.387, 2.262, 5.567], [-3.194, 2.262, 5.567], [-0.002, 2.262, 5.567], [-19.157, 0.004, 5.5], [-15.965, 0.004, 5.5], [-12.772, 0.004, 5.5], [-9.579, 0.004, 5.5], [-6.387, 0.004, 5.5], [-3.194, 0.004, 5.5], [-0.002, 0.004, 5.5], [-17.561, 0.005, 7.036], [-14.368, 0.005, 7.036], [-11.175, 0.005, 7.036], [-7.983, 0.005, 7.036], [-4.79, 0.005, 7.036], [-1.598, 0.005, 7.036], [-20.753, 0.005, 7.036], [-17.561, 2.262, 6.962], [-14.369, 2.262, 6.962], [-11.176, 2.262, 6.962], [-7.983, 2.262, 6.962], [-4.791, 2.262, 6.962], [-1.598, 2.262, 6.962], [-20.754, 2.262, 6.962], [-19.156, 2.258, 8.647], [-15.963, 2.258, 8.647], [-12.77, 2.258, 8.647], [-9.578, 2.258, 8.647], [-6.385, 2.258, 8.647], [-3.193, 2.258, 8.647], [0.0, 2.258, 8.647], [-19.156, 0.0, 8.647], [-15.963, 0.0, 8.647], [-12.77, 0.0, 8.647], [-9.578, 0.0, 8.647], [-6.385, 0.0, 8.647], [-3.193, 0.0, 8.647], [0.0, 0.0, 8.647], [-17.558, 0.004, 10.246], [-14.365, -0.001, 10.258], [-11.174, -0.001, 10.266], [-7.984, 0.002, 10.265], [-4.794, -0.002, 10.254], [-1.599, 0.003, 10.243], [-20.752, -0.004, 10.24], [-17.564, 2.26, 10.277], [-14.367, 2.257, 10.297], [-11.177, 2.257, 10.308], [-7.984, 2.26, 10.303], [-4.783, 2.256, 10.287], [-1.592, 2.259, 10.267], [-20.756, 2.256, 10.264], [-19.168, 2.254, 11.859], [-15.983, 2.27, 11.884], [-12.788, 2.25, 11.919], [-9.572, 2.267, 11.928], [-6.37, 2.255, 11.91], [-3.182, 2.264, 11.879], [0.0, 2.258, 11.864], [-19.155, -0.0, 11.922], [-15.962, 0.006, 11.935], [-12.771, -0.003, 11.953], [-9.576, 0.006, 11.96], [-6.385, 0.002, 11.95], [-3.199, 0.001, 11.929], [-0.004, 0.002, 11.92], [-17.572, 0.056, 13.296], [-14.38, -0.015, 13.322], [-11.177, -0.01, 13.328], [-7.972, 0.028, 13.321], [-4.778, -0.039, 13.298], [-1.592, 0.063, 13.274], [-20.758, -0.064, 13.274], [-17.564, 2.237, 13.417], [-14.384, 2.273, 13.461], [-11.174, 2.257, 13.484], [-7.965, 2.258, 13.498], [-4.78, 2.283, 13.474], [-1.61, 2.231, 13.414], [-20.754, 2.283, 13.392], [-16.708, 3.152, 16.012], [-35.314, 5.906, 15.945], [-24.482, 3.149, 16.088], [-20.621, 5.896, 16.129], [-31.795, 3.123, 15.961], [-28.196, 5.936, 16.02], [-15.525, 5.558, 17.432], [-34.226, 3.442, 17.489], [-23.182, 5.557, 17.53], [-19.334, 3.533, 17.497], [-30.617, 5.605, 17.51], [-26.944, 3.474, 17.534], [-18.18, 5.664, 19.65], [-14.455, 3.406, 19.65], [-25.629, 5.664, 19.65], [-21.904, 3.406, 19.65], [-33.078, 5.664, 19.65], [-29.354, 3.406, 19.65], [-16.938, 3.406, 21.16], [-35.562, 5.663, 21.16], [-24.388, 3.406, 21.16], [-20.663, 5.663, 21.16], [-31.837, 3.406, 21.16], [-28.112, 5.663, 21.16], [-15.696, 5.663, 23.431], [-34.32, 3.406, 23.431], [-23.146, 5.663, 23.431], [-19.421, 3.406, 23.431], [-30.595, 5.663, 23.431], [-26.871, 3.406, 23.431], [-18.18, 5.664, 24.942], [-14.455, 3.406, 24.942], [-25.629, 5.664, 24.942], [-21.904, 3.406, 24.942], [-33.078, 5.664, 24.942], [-29.354, 3.406, 24.942]]}, "work_of_adhesion_is_capped": "The calculated work to part is larger than the metal's own work of cohesion, so the work of adhesion is the latter. The work to part is the interface's, and a margin of under about 0.1 J/m² doesn't settle which would break first.", "run_times": ["search of a film's placings with PET-MAD (120 atoms): 82 s on 16 vCPUs (AMD EPYC).", "r²SCAN+rVV10 relaxation of a slab, 5 runs (36 to 120 atoms): 29 to 241 s each on 16 vCPUs (AMD EPYC, Intel Xeon)."]}